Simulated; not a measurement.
{"formula": "YSc2Zn9", "space_group": "R-3m", "property": "optical response and colour of a metal", "method": {"name": "r²SCAN", "program": "dft", "known_error": "In our tests on 21 metals, its reflectance near 633 nm missed the measured one by 4 percentage points in the median, but by 19 to 28 in copper, TiN and AuAl₂, and in an earlier test by 38 in VN."}, "notes": ["The spectrum is that of independent particles, without local fields or spin–orbit coupling. The free electrons' damping isn't calculated, but taken as 0.1 eV. The transitions between bands are smeared by 0.1 eV, and their lifetimes, which would smooth peaks and dips, are left out.", "A reflectance is a flat surface's at normal incidence, and the colour is that of its mirror reflection in daylight. They and ε are means over polarisations. The film is free-standing and has that mean ε, and the sunlight is AM1.5G. The sphere is far smaller than the wavelength, and a value for a range is a mean over photon energy. The dip is the lowest clear local minimum from 390 to 750 nm, and its place is only rough.", "The lowest plasmon is taken as the first energy at which ε₁ rises through zero with an ε₂ under 2, or under 5 if that zero is sharp. The strongest peak of energy loss can lie far higher. Over 8 eV ε₁ often grazes zero, so the plasmon can be many eV wide, and another zero could have counted. Its energy hasn't been tested against measurement."], "structure": {"cell": {"a": 5.245, "c": 24.995}, "sites": [["Y", "3a", 0, 0, 0], ["Sc", "6c", 0, 0, 0.1431], ["Zn", "3b", 0, 0, 0.5], ["Zn", "6c", 0, 0, 0.3348], ["Zn", "18h", 0.1632, 0.8368, 0.2486]], "relaxed_in": "r²SCAN", "starting_structure": "a calculated one from the Alexandria database"}, "values": {"unscreened_plasma_energy_of_free_electrons_eV": 4.68, "least_unscreened_plasma_energy_over_polarisations_eV": 4.44, "polarisation_of_plasmon_and_onset": "none, as they are those of the mean ε", "lowest_plasmon_eV": 13.69, "interband_onset_eV": null, "reflectance_percent": {"450 nm": 46, "550 nm": 48, "633 nm": 52, "650 nm": 54}, "permittivity_at_633_nm": {"ε1": -2.8, "ε2": 13}, "dip_in_reflectance": {"wavelength_nm": 480, "reflectance_percent": 45}, "interband_ε2": {"0.5 eV": 74, "0.75 eV": 44, "1 eV": 27, "1.25 eV": 22, "1.5 eV": 17, "2 eV": 13, "3 eV": 13, "5 eV": 11}, "plasmonic_quality_−ε1/ε2_at_633_nm": 0.22, "colour_CIELAB": {"L*": 75, "a*": 3, "b*": 3, "C*": 4}, "sunlight_absorbed_by_an_opaque_piece_percent": 39, "daylight_through_a_10_nm_film_percent": 33, "width_of_hyperbolic_range_eV": 0.0, "absorption_of_a_small_sphere_in_water_um2_per_um3": {"400 to 700 nm": 19, "700 to 1350 nm": 6.1}, "mean_interband_ε2_from_800_to_2500_nm": 33}, "ground_state": {"method": "r²SCAN", "program": "dft", "energy_above_hull_meV_per_atom": 0, "magnetic_order": "none"}, "notes_on_the_results": {"notes": ["The free electrons' plasma energy is 4.68 eV (4.8 across c and 4.4 along c). The mean ε₁ first rises through zero at 2.38 eV, but with an ε₂ of 12 that is too damped to count as a plasmon. The lowest zero that is sharp, or has little loss, is the plasmon at 13.69 eV.", "The mean ε₂ of the transitions between bands is already over 1 at 0.3 eV, the lowest energy that is looked at, so no onset is given. A clear window, in which it stays under 1 just above the plasmon, is looked for only where the plasmon lies under 5 eV.", "At 633 nm, depending on the polarisation, it reflects 52% across c and 50% along c, a contrast of 3 points by the unrounded values.", "The absorption of a small sphere of it in water has no strong, clear peak between 0.5 and 5 eV, but rises to 47 μm² per μm³ by 5 eV. The sphere's plasmon needs ε₁ near −3.5 and a small ε₂.", "From 2.75 eV to 3.49 eV, ε₁ is negative for one polarisation and positive for another, and that is the widest of several such stretches. But to count as hyperbolic it has to be larger in size than ε₂ in both, and no such range is 0.05 eV wide. Within that stretch it comes nearest at 3.24 eV, where ε is 1.7 + 14i across c and −0.80 + 12i along c."]}, "run_times": {"this_property": ["r²SCAN single point with independent-particle optics (12 atoms, 338 k-points, 75 empty bands, k·p interpolation between the k-points): 64 min on 4 vCPUs (AMD EPYC)."]}}